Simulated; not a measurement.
{"formula": "AlTi2VO6", "space_group": "P1", "property": "Bader charges", "method": {"name": "r²SCAN+U (U = 1.4 eV on Ti and 1 eV on V), with Bader's analysis of the density", "program": "our DFT code", "known_error": "In our tests on over 100 crystals, our DFT code's and VASP's mean charges of an element differed by 0.01 e in the median, and by about 0.3 e at most, in perchlorates, where our DFT code's match a calculation with all the electrons."}, "notes": ["Sites are numbered by element in the order of the structure's list, and are given only where an element's atoms differ by 0.05 e or more.", "A Bader charge is not an oxidation state: in a salt it's usually smaller, and in an alloy it also counts how the atoms share the space.", "Our own script averages the atoms' charges, and gives any maximum of the density on a bond between two like atoms of a non-metal or metalloid to those atoms.", "The remaining notes are on the crystal's structure and ground state.", "In our tests on oxides, the gap in r²SCAN with a U missed measured ones by 0.5 eV on average, and was about as often too wide as too narrow.", "r²SCAN+U can choose the wrong magnetic order, or give one to a crystal that really has none.", "With a U, an order of the d orbitals can distort a crystal far more than it really does."], "caution": "The crystal's structure or ground state is in some doubt; see the notes after the results.", "structure": {"cell": {"a": 5.04, "b": 5.042, "c": 5.385, "alpha": 62.12, "beta": 89.85, "gamma": 60.13}, "sites": [["Al", "1a", 0, 0, 0], ["Ti", "1a", 0.3008, 0.4037, 0.8977], ["Ti", "1a", 0.7986, 0.4038, 0.3943], ["V", "1a", 0.4975, 0.0058, 0.4958], ["O", "1a", 0.0743, 0.1934, 0.197], ["O", "1a", 0.1865, 0.2, 0.7135], ["O", "1a", 0.3878, 0.5391, 0.1982], ["O", "1a", 0.6106, 0.4792, 0.7167], ["O", "1a", 0.736, 0.8741, 0.199], ["O", "1a", 0.9079, 0.903, 0.712]], "relaxed_in": "r²SCAN+U (U = 1.4 eV on Ti and 1 eV on V)", "starting_structure": "a calculated one from the Alexandria database"}, "values": {"mean_charges_e": {"Al": 2.59, "Ti": 2.18, "V": 1.62, "O": -1.43}, "charges_of_unlike_sites_e": {"Ti1": 2.05, "Ti2": 2.31}, "mean_basin_volumes_Å3": {"Al": 3.2, "Ti": 7.6, "V": 9.2, "O": 12.1}}, "ground_state": {"method": "r²SCAN+U", "program": "our DFT code", "energy_above_hull_meV_per_atom": 37, "magnetic_order": "antiferromagnetic"}, "notes_on_the_results": {"notes": ["The remaining notes are on the crystal's structure and ground state.", "The crystal's structure is within 0.1 Å of space group R3.", "The crystal's relaxation began in space group R3 with 10 atoms in the primitive cell, and didn't keep that symmetry."]}, "run_times": {"this_property": ["Our DFT code, r²SCAN+U single point with Bader charges (20 atoms, 216 k-points, spin-polarised): 66 s on 16 vCPUs (AMD EPYC)."]}}